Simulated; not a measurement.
{"film": "amorphous In–Ga oxide (In:Ga = 1:1)", "defect": "one added H", "method": "Plane-wave PAW DFT in VASP 6.6.1, with the potentials In_d, Ga_d_GW, Zn, O and H, at 450 eV, in a periodic amorphous cell of about 72 metal atoms, made self-consistent at the one k-point (¼, ¼, ¼). Each run begins with a rough one in PBEsol, which in a charged cell gives a BRMIX warning, as it starts from neutral atoms. Every run is a single point at a structure that r²SCAN relaxed in our DFT code, in a cell that a learned potential had quenched. A defect's structure is a minimum from a search about one site. It needn't be the lowest there, nor its charge the stable one. The cell has one defect for about 100 O, and a uniform background cancels any charge. Its O are matched to the perfect film's by the least movement, which also names any vacant site, and a distance from the defect is from the nearest of that site and its H. r²SCAN and LAK are meta-GGAs, and HSE06 is a screened hybrid. A quadrupole coupling, as NMR sees it, is C_Q = eQV_zz/h, where V_zz is the largest principal value in size of the electric field gradient at the nucleus, with the atoms at rest and no spin. η is that tensor's asymmetry, from 0 to 1, and near 1 the sign of C_Q means little. Q is 2.85783 for ²H, −25.58 for ¹⁷O, 772 for ¹¹⁵In, 107 for ⁷¹Ga and 122 for ⁶⁷Zn, in mb (Pyykkö, Mol. Phys. 116, 1328, 2018), the last good to 8%. The cores are frozen, so their polarisation is left out. The atoms described are any H, any hydroxyl's O, the nearest metal to any H on metal and, where electrons are trapped, the nearby metal or pair of metals whose spheres gain most s electrons in r²SCAN. Beside an H, those must also match the metals that hold the electrons in our DFT code. If that leaves no O or no metal, the most changed one is added, which is that within 4 Å whose 1s level the defect moves most, up or down. In, Ga and Zn count as bonded to O within 2.65, 2.35 and 2.5 Å, and to H within 2.45, 2.2 and 2.25, and H to O within 1.3.", "film's_making": "The film is modelled by 8 cubic, periodic and stoichiometric cells of 180 atoms, with no surface and no hydrogen of their own. A learned potential cooled each from a melt, at 10 K/ps from 1,900 to 700 K, at no pressure. r²SCAN relaxed the cells to zero pressure, though a cube keeps a shear stress of about 1 GPa, and aged them: it put a vacancy (neutral, and +2) or a proton at each O, or a hydride beside each metal atom, relaxed, undid that and relaxed again, and kept any form that was over 0.04 eV lower with no O–O or metal–metal bond. A wider search can still find lower ones. A sputtered or ALD film isn't made so, and its structure may differ.", "known_errors": "Against PySCF's r²SCAN with all electrons in 11 small molecules, the gradients at In, Ga and Zn were on average 10 to 12% too small with the usual potentials, and 2 to 4% with semicore ones, which free the next s and p shells. With either they were about 4% too small at O, and 3% too large at H. In four cells of amorphous InGaZnO₄, semicore potentials raised In's by 10%, Ga's by 9% and Zn's by 4%. No value here is corrected for that. In five defects' cells with the usual potentials, a cutoff of 600 eV or four k-points moved an element's in r²SCAN by under 1% on average. No larger cell was tried, and no second code has repeated a film.", "lab_check": "Against seven measured couplings of Zn, Ga and O in crystalline oxides and hydroxides, r²SCAN's median miss was 20%, which misses our bar of 15%, LAK's 20% and HSE06's 18%. r²SCAN's were 20 to 26% too small at three Ga, 43% at the one Zn, and up to 17% too large at three O. With semicore potentials, which we tried afterwards, its median miss was 18%. We found none at In or H, or in a film.", "series": "Quadrupole couplings: added H atoms in amorphous In–Ga oxide (In:Ga = 1:1)", "cell": {"name": "cell 5, site 135", "atoms_with_no_defect": "In36 Ga36 O108", "side_Å": 13.21, "film's_density_g/cm³": 6.02}, "charge": "−1", "hydrogen_is": "H on metal", "atoms_within_4_Å_of_the_defect_or_described_below,_by_their_numbers_in_this_cell,_xyz_in_Å": "H 180: 0.00 0.00 0.00; Ga 40: -0.54 0.34 1.41; In 7: 1.07 1.40 -1.46; O 133: 1.38 -0.50 -2.14; O 74: -0.21 2.59 -0.39; O 168: -2.63 0.04 -0.29; O 165: 0.74 -0.56 2.51; O 130: -1.94 -0.42 2.34; O 157: 2.50 1.77 0.27; O 115: -0.26 1.94 2.37; Ga 63: -2.39 1.07 -1.79; O 146: -1.79 -1.05 -2.48; O 177: -0.87 1.44 -2.77; In 24: 1.59 -2.39 1.58; Ga 46: -0.04 -1.13 -3.09; O 123: 1.33 -3.05 -0.33; Ga 37: -2.77 -1.78 -0.79; O 161: -1.56 -3.01 -0.26; Ga 50: 0.19 3.33 1.24; Ga 44: 3.41 0.68 1.49; Ga 39: -3.58 -0.06 1.45; O 172: 3.35 -1.18 1.60", "about_this_form": ["This form came from a search for H on metal, which usually isn't the lowest at this charge: in r²SCAN a hydroxyl beside a metal–metal bond is often lower."], "nuclei": [{"nucleus": "²H of atom 180", "is": "an H on metal", "neighbours_(and_how_many_O_each_metal_has)": "Ga at 1.55 Å (3 O), In at 2.29 Å (5 O); nearest O at 2.60 and 2.63 Å", "C_Q_MHz": {"r²SCAN": 0.079, "LAK": 0.083, "HSE06": 0.08}, "η": {"r²SCAN": 0.1, "LAK": 0.1, "HSE06": 0.1}}, {"nucleus": "¹⁷O of atom 168", "is": "the most changed O within 4 Å", "neighbours_(and_how_many_O_each_metal_has)": "Ga at 1.83 Å (5 O), Ga at 1.88 Å (5 O), Ga at 1.99 Å (6 O)", "from_the_defect_Å": 2.65, "in_the_perfect_film": "Ga at 1.89 Å (5 O), Ga at 1.97 Å (5 O), Ga at 2.05 Å (5 O), Ga at 2.17 Å (6 O)", "moved_from_there_Å": 0.4, "in_the_perfect_film_in_r²SCAN": {"C_Q_MHz": 3.05, "η": 0.41}, "C_Q_MHz": {"r²SCAN": 4.37, "LAK": 4.13, "HSE06": 4.53}, "η": {"r²SCAN": 0.68, "LAK": 0.7, "HSE06": 0.67}}, {"nucleus": "⁷¹Ga of atom 40", "is": "the nearest metal to an H on metal", "neighbours": "O at 1.84, 1.88 and 1.92 Å; H at 1.55 Å; nearest metal In at 3.02 Å", "from_the_defect_Å": 1.55, "in_the_perfect_film": "O at 1.86, 1.91, 1.95, 2.00 and 2.05 Å; nearest metal Ga at 2.83 Å", "moved_from_there_Å": 0.43, "in_the_perfect_film_in_r²SCAN": {"C_Q_MHz": -14.3, "η": 0.57}, "C_Q_MHz": {"r²SCAN": -29.4, "LAK": -29.5, "HSE06": -30.3}, "η": {"r²SCAN": 0.58, "LAK": 0.59, "HSE06": 0.59}}], "other_atoms_within_4_Å": {"columns": "the atom (and its neighbours), its distance from the defect in Å, C_Q in MHz in the perfect film in r²SCAN, the same here in r²SCAN, LAK and HSE06, and η here in r²SCAN", "rows": ["In 7 (5 O and 1 H, was 5 O) 2.29 208 -289 -289 -305 0.77", "O 133 (In2Ga) 2.60 5.40 5.90 5.49 6.17 0.49", "O 74 (InGa2) 2.63 4.60 4.18 3.89 4.35 0.36", "O 165 (In3Ga, was In2Ga) 2.68 -4.07 -2.69 -2.59 -2.77 0.22", "O 130 (InGa2) 3.07 3.89 4.69 4.40 4.94 0.17", "O 157 (InGa2) 3.07 5.05 5.11 4.78 5.33 0.44", "O 115 (InGa2, was In2Ga2) 3.07 -2.98 3.18 2.97 3.35 0.29", "Ga 63 (5 O) 3.17 -12.1 -19.1 -19.2 -19.8 0.24", "O 146 (Ga4) 3.24 3.72 4.08 3.94 4.16 0.71", "O 177 (InGa2) 3.24 5.64 5.80 5.51 5.92 0.40", "In 24 (5 O) 3.27 -125 185 183 194 0.66", "Ga 46 (4 O) 3.30 -9.2 11.9 11.8 12.3 0.75", "O 123 (In3) 3.34 5.59 5.92 5.50 6.15 0.44", "Ga 37 (5 O) 3.38 -11.4 -14.9 -15.0 -15.3 0.90", "O 161 (In2Ga) 3.40 5.30 4.83 4.41 5.13 0.66", "Ga 50 (4 O) 3.56 34.0 34.4 34.5 35.4 0.35", "Ga 44 (4 O) 3.78 -11.0 -9.6 -9.7 -10.1 0.47", "Ga 39 (6 O) 3.87 11.0 6.1 6.1 6.3 0.65", "O 172 (InGa2) 3.90 4.53 4.59 4.23 4.84 0.78"]}, "run_times": ["r²SCAN ground state, with core levels and field gradients, in VASP, 2 runs (180 to 181 atoms): 561 to 792 s each on 16 vCPUs (AMD EPYC, Intel Xeon).", "LAK ground state, with core levels and field gradients, in VASP (181 atoms): 761 s on 16 vCPUs (AMD EPYC).", "HSE06 ground state, with core levels and field gradients, in VASP (181 atoms): 2,606 s on 16 vCPUs (AMD EPYC)."]}